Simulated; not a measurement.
{"material": "amorphous La₆₀Ga₄₀ oxide", "nominal_atomic_percent": {"Ga": 16.0, "La": 24.0, "O": 60.0}, "how_its_cells_were_made": "The learned potential PET-MAD-S 1.6 cooled 6 melts of about 100 atoms (starting temperature 3300 to 3900 K) at 72 to 85 K/ps, with its pressure corrected to DFT's, to 45% of their starting temperature, and then to 300 K in a few ps. VASP, in r²SCAN+rVV10 without spin, then relaxed each glass's atoms and volume at 0 K. Springs kept the hot anions from pairing. So fast a quench leaves more disorder than a real glass has, and the composition may really crystallise or unmix.", "cell": "Number 2 of 6. One cell's values scatter about the glass's.", "atoms_in_the_cell": {"Ga": 16, "La": 24, "O": 60}, "structure": {"method": "A learned potential's quench, last relaxed in r²SCAN+rVV10 by our DFT code.", "cubic_cell_side_angstrom": 11.553, "positions_angstrom": {"Ga": [[4.52, 0.77, 3.7], [7.09, 0.73, 8.08], [2.46, 10.1, 2.8], [8.85, 8.9, 0.98], [2.87, 0.94, 0.52], [6.17, 9.76, 2.71], [7.78, 7.25, 3.4], [3.97, 3.43, 3.49], [9.81, 4.54, 11.47], [2.5, 2.22, 6.23], [3.55, 8.37, 5.45], [0.85, 4.5, 7.8], [8.23, 7.35, 9.71], [4.01, 8.93, 0.39], [11.42, 6.52, 10.03], [3.99, 5.65, 6.3]], "La": [[10.17, 9.73, 3.87], [4.55, 6.53, 9.75], [6.77, 9.03, 6.29], [4.42, 2.78, 8.97], [0.79, 10.97, 6.17], [0.66, 9.61, 10.95], [5.93, 3.29, 0.66], [9.93, 2.18, 6.12], [11.54, 7.16, 1.96], [3.42, 10.45, 8.65], [0.48, 1.6, 3.03], [1.11, 5.0, 4.59], [1.18, 7.9, 7.51], [4.19, 6.63, 2.8], [9.59, 6.68, 6.11], [0.52, 1.32, 9.27], [8.07, 4.13, 8.99], [6.06, 11.33, 10.96], [7.89, 0.94, 3.19], [2.11, 4.49, 0.66], [9.35, 4.32, 2.97], [9.58, 10.18, 8.58], [6.67, 4.0, 5.64], [9.25, 1.37, 11.46]], "O": [[5.11, 10.11, 1.31], [7.47, 2.34, 7.31], [10.65, 0.43, 7.56], [10.03, 3.17, 10.25], [1.92, 6.1, 2.61], [8.34, 8.87, 10.78], [6.47, 2.88, 9.98], [9.62, 6.0, 10.25], [10.99, 9.0, 6.04], [4.24, 7.12, 0.52], [10.98, 3.39, 4.28], [0.88, 10.52, 3.62], [2.33, 9.28, 1.16], [1.49, 2.16, 0.61], [2.58, 1.35, 7.88], [11.1, 4.88, 1.16], [11.03, 8.11, 9.18], [3.06, 7.92, 8.69], [2.3, 11.38, 10.71], [8.02, 0.23, 9.64], [10.62, 9.36, 1.32], [11.43, 3.0, 7.75], [7.71, 10.88, 7.03], [1.04, 1.54, 5.38], [6.14, 8.01, 3.19], [4.72, 9.38, 10.31], [7.98, 10.06, 2.21], [6.88, 6.15, 9.75], [10.7, 6.26, 4.0], [8.87, 7.28, 1.93], [8.16, 2.81, 4.42], [1.06, 10.28, 8.51], [4.99, 4.82, 7.6], [5.83, 11.03, 4.04], [8.38, 8.37, 4.79], [10.72, 11.35, 10.46], [2.87, 9.74, 6.4], [9.85, 1.82, 2.09], [3.12, 0.32, 2.47], [3.85, 4.36, 10.55], [9.93, 0.26, 4.51], [1.08, 5.28, 9.43], [3.95, 1.92, 5.1], [3.52, 8.89, 3.69], [5.42, 2.26, 3.02], [5.35, 0.41, 8.63], [8.53, 4.79, 6.84], [8.25, 4.05, 0.75], [7.68, 5.62, 4.19], [2.4, 4.07, 6.7], [4.45, 1.53, 11.4], [4.25, 4.46, 1.89], [0.09, 5.83, 6.78], [7.18, 1.16, 0.96], [0.84, 7.13, 11.43], [8.25, 8.04, 7.94], [5.02, 7.43, 6.09], [4.46, 4.85, 4.65], [2.16, 3.29, 3.23], [2.57, 6.77, 5.69]]}}, "density": {"method": "The volume that VASP's r²SCAN+rVV10 gave after the learned potential's quench.", "known_error": "It was 4% from the measured density (root mean square) in 45 oxide glasses and dense films.", "g_per_cm3": 5.83}, "thermal_conductivity": {"method": "Calculated by the harmonic theory of Allen and Feldman, in r²SCAN+rVV10 without spin, by our plane-wave PAW DFT code. That relaxed the cell's atoms again at its volume, to 0.003 eV/Å, and found its force constants by perturbation theory, at 500 eV and Γ. They were interpolated to 4×4×4 wavevectors, with the long-ranged forces of the Born charges. A mode's diffusivity sums its couplings to the others by the heat flux, and we gave that sum's delta function a Gaussian's standard deviation of 0.86 meV, which is four spacings of the lower half of the modes. The modes have Bose–Einstein statistics, and the structure is frozen at every temperature. Anharmonicity, the long free paths of sound waves, any electrons' heat and a film's interfaces are left out.", "known_error": "It usually reads low, and it failed its check on films. For about 55 bulk oxide glasses at room temperature, it gave a median 0.8 of the measured value, and 0.65 to 1.1 for eight in ten. About a quarter of those were measured as diffusivities, which we multiplied by our own heat capacities. For 19 oxide and nitride films the median was 0.8 too, but that range was 0.5 to 1.6, and it predicted the changes between one laboratory's films no better than assuming none. In–Zn and In–Ga–Zn oxides read 0.45 to 0.75, and no oxide of Hf or Zr could be checked. Other temperatures are nearly unchecked, and the cold values can be much lower still, as Si₃N₄'s was at 100 K.", "at_300_k_w_per_m_k": 0.703, "along_x_y_and_z_at_300_k_w_per_m_k": [0.688, 0.721, 0.7], "by_temperature_w_per_m_k": {"100 K": 0.408, "150 K": 0.531, "200 K": 0.613, "250 K": 0.667, "300 K": 0.703, "400 K": 0.746, "500 K": 0.769, "600 K": 0.783}}, "dielectric_response": {"method": "Perturbation theory in r²SCAN+rVV10 by our DFT code, on a shifted 2×2×2 mesh, with the ions' part from the harmonic modes at Γ. One soft mode can dominate that part in a cell.", "known_error": "These weren't themselves checked against measurements. In 356 oxide cells both constants were a median 2% above those of a method in VASP, whose static constant erred by about 25% against measured oxides. That one was 1.6 to 1.8 times too high for five of nine films with much La or Zr, and only 0.4 to 0.6 of the four highest measured constants, those of Nb₂O₅, SrTa₂O₆, LaLuO₃ and a bismuth borate.", "electronic_dielectric_constant": 3.94, "static_dielectric_constant": 23.5, "mean_born_charges_e": {"Ga": 2.8, "La": 4.02, "O": -2.36}}, "run_times": ["r²SCAN+rVV10 relaxation, perturbation theory with a field and Allen–Feldman sums in our DFT code (100 atoms): 636 s on 16 vCPUs (AMD EPYC)."]}